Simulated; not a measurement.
{"formula": "Li2O2", "space_group": "P6_3/mmc", "property": "band gap's change with temperature", "method": {"name": "the non-adiabatic theory of Allen, Heine and Cardona, with r²SCAN's electrons and harmonic phonons from displaced atoms in a supercell", "program": "VASP 6.6.1, with our DFT code for the Born charges, the electronic permittivity and the expansion's effect on the gap; UPET 0.3.1 for the learned potentials; phonopy 4.13.0 to test the phonons; and our own scripts for the force constants, the longest polar waves, Fröhlich's estimate and the expansion", "known_error": "In our tests on tetrahedral group IV, III–V and II–VI semiconductors, 12 slopes near 300 K were typically 12% off measurement, mostly too gentle, and 15 zero-point shifts 40% off (most against the values in Miglio et al., arXiv:2011.12765), mostly too large in size, but other crystals may err far more: in LiH the method missed nearly all of the gap's measured fall from 0 to 300 K."}, "notes": ["Each shift, and each change of the cell, is from the static crystal, whose atoms are at rest. A band edge's shift is positive upward in energy. The edges' wave vectors are the ground state's, and a real or warm crystal may order its valleys otherwise. Excitons, spin–orbit coupling and the phonons' anharmonicity are left out.", "The thermal expansion is by the quasi-harmonic approximation to first order, in the learned potential PET-OMAD, on a structure that the potential relaxed and DFT didn't. Its strains are put on the cell that is given, and DFT gives their effect on the gap.", "The phonons were calculated in one supercell, of 144 atoms and with one wave vector for its electrons, and interpolated to a mesh of 38×38×10, with a correction for longer polar waves.", "A broadening of the levels by 20 meV leaves the polar phonons' part of the slope unsure by about 20%, and usually too steep.", "Fröhlich's binding, αħω, is what the field of the polar phonons alone would give a carrier at its band edge, and is only for comparison. Its mass is the square of the mean of √m over directions and over the edge's bands, a polar phonon's energy from the edge.", "A band edge's k is in the reciprocal vectors of the cell that is given.", "The remaining notes are on the crystal's structure and ground state.", "The gap in r²SCAN is typically 20 to 30% too narrow, by our tests."], "caution": "Some of these results are doubtful; see the notes after them.", "values": {"slope_at_300_K_meV_per_K": null, "zero_point_shift_meV": null, "shift_at_300_K_meV": null, "change_from_0_to_300_K_meV": null, "band_gap_at_300_K_in_r²SCAN_eV": null, "by_vibrations_at_a_fixed_lattice": {"slope_at_300_K_meV_per_K": -0.84, "zero_point_shift_meV": -1059, "shift_at_300_K_meV": -1149}, "valence_edge_at_a_fixed_lattice": {"at": "a point near k = (0.1, 0, 0)", "slope_at_300_K_meV_per_K": 0.22, "zero_point_shift_meV": 414, "shift_at_300_K_meV": 435}, "conduction_edge_at_a_fixed_lattice": {"at": "Γ", "slope_at_300_K_meV_per_K": -0.62, "zero_point_shift_meV": -645, "shift_at_300_K_meV": -714}, "frohlich_coupling": {"hole": 7.1, "electron": 3.3}, "frohlich_binding_meV": {"hole": 530, "electron": 247}, "frohlich_mass_m_e": {"hole": 5.3, "electron": 1.1}, "mean_electronic_permittivity": 2.9, "mean_static_permittivity": 8.0, "mean_polar_phonon_meV": 74, "mean_phonon_meV": 51, "rms_displacement_along_one_axis_pm": {"Li": {"0 K": 8.0, "300 K": 10.4}, "O": {"0 K": 5.8, "300 K": 8.4}}}, "structure": {"cell": {"a": 3.112, "c": 7.595}, "sites": [["Li", "2a", 0, 0, 0], ["Li", "2c", "1/3", "2/3", 0.25], ["O", "4f", "1/3", "2/3", 0.6494]], "relaxed_in": "r²SCAN", "starting_structure": "a calculated one from the Materials Project"}, "ground_state": {"method": "r²SCAN", "program": "our DFT code", "energy_above_hull_meV_per_atom": 0, "band_gap_eV": 2.83, "magnetic_order": "none"}, "notes_on_the_results": {"notes": ["The expansion changes the volume by +2.42% at 0 K and +3.80% at 300 K, by which temperature it has changed a by +1.52% and c by +0.71%.", "That would move the gap by 0 meV at 0 K and −5 meV at 300 K, with a slope of −0.027 meV/K.", "A second learned potential, PET-MAD, gives its own expansion, likewise of a structure that it relaxed, which moves the gap by −30 meV at 0 K and −53 meV at 300 K, with a slope of −0.128 meV/K.", "The two potentials differ too much for either to be trusted.", "With that expansion the gap's shifts at 0 and 300 K would be −1059 and −1154 meV, with a slope of −0.865 meV/K. Those totals are too unsure to be among the values, and the shifts at a fixed lattice aren't those of a real crystal.", "Halving that mesh moves the shifts at 0 and 300 K by 15 and 5 meV, and the slope by 0.10 meV/K.", "A hole couples so strongly that it may well trap itself, which this theory leaves out.", "In VASP's runs for the vibrations, the gap between the wave vectors of the ground state's edges is 2.72 eV before any shift."]}, "run_times": {"this_property": ["Our DFT code, r²SCAN single point, 8 runs (8 atoms): from 2 s (324 k-points) to 3 s (720 k-points) on 4 vCPUs (AMD EPYC), summing to 17 s.", "Our DFT code, r²SCAN DFPT permittivity and Born charges with their ground state (8 atoms, 324 k-points, 400-point k-mesh for the field's response in a reduced basis): 41 s on 4 vCPUs (AMD EPYC).", "The learned potential PET-OMAD, relaxation, and quasi-harmonic phonons in supercells (8-atom unit cell): 2.4 min on 4 vCPUs (AMD EPYC).", "Our DFT code, r²SCAN single point with band energies, 8 runs (8 atoms): from 1 s to 3 s (both of those: 192 k-points, bands at 47 k-points) on 4 vCPUs (AMD EPYC), summing to 15 s.", "The learned potential PET-MAD, relaxation, and quasi-harmonic phonons in supercells (8-atom unit cell): 3.1 min on 4 vCPUs (AMD EPYC)."]}}